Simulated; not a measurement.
{"formula": "CaPd2O4", "space_group": "I4_1/a", "property": "magnetic ground state among collinear orders", "method": {"name": "r²SCAN", "program": "dft", "known_error": "On oxides and halides that come out as metals without a U in our tests, it told rightly whether a magnet has a net moment or is an antiferromagnet in 25 of 44, and gave moments to 32 of 38 that have no magnetic order. Its competing phases and elements may have used any of our builds. Put on one zero, their energies agreed within 0.13 meV per atom in nine of ten, but about one magnetic run in fifty ended in another state."}, "notes": ["The moments are spins alone, and a site's is that within a sphere whose radius is about 0.4 of its atom's shortest bond.", "Without a U, r²SCAN can turn an insulating oxide or halide with moments into a metal.", "r²SCAN can give a metal moments that are too large, or that the real one lacks, and can choose the wrong order."], "caution": "Some of these results are doubtful; see the notes after them.", "structure": {"origin_choice": 2, "cell": {"a": 5.777, "c": 10.182}, "sites": [["Ca", "4a", 0, 0.25, 0.125], ["Pd", "8d", 0, 0, 0.5], ["O", "16f", 0.153, 0.0446, 0.3285]], "relaxed_in": "r²SCAN", "starting_structure": "a calculated one from the Alexandria database"}, "values": {"magnetic_order": "ferromagnetic", "kind_of_order_is_decided_in_this_method": true, "net_moment_μB_per_formula_unit": 1.39, "magnetisation_T": 0.19, "site_moments_μB": {"Pd": 0.3, "O": 0.16}, "spin_polarisation_at_fermi_level_percent": -50, "list_of_orders": [{"order": "parallel spins", "energy_meV_per_magnetic_atom": 0}, {"order": "spins opposed in half of the Pd–Pd pairs at 2.88 Å and 1/4 at 3.26 Å", "energy_meV_per_magnetic_atom": 12.2}, {"order": "parallel spins (0.3 μB on only 1/4 of the Pd)", "energy_meV_per_magnetic_atom": 22}, {"order": "spins opposed in none of the Pd–Pd pairs at 2.88 Å and half at 3.26 Å (0.2 μB on Pd)", "energy_meV_per_magnetic_atom": 22}]}, "ground_state": {"method": "r²SCAN", "program": "dft", "energy_above_hull_meV_per_atom": 90}, "notes_on_the_results": {"notes": ["By their coarse meshes of k-points, the list's energies can be several meV off.", "The polarisation is averaged over about 0.1 eV, and is negative since it favours the minority spin.", "This is the lowest state found from eight collinear starts. The list's distances and energies, per Pd, are from rougher runs with fewer k-points, on the structure relaxed from parallel spins. With the two compared states relaxed and with the full k-points, the best other state lies 10.7 meV per Pd higher. The list leaves out the state without moments, which lies at +33."]}}